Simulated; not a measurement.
{"formula": "LaTi2Ga4", "space_group": "I4/mmm", "property": "magnetic ground state among collinear orders", "method": {"name": "r²SCAN", "program": "dft", "known_error": "On metals with no moment on V to Ni or in an f shell in our tests, it told rightly whether a magnet has a net moment or is an antiferromagnet in 4 of 7, gave moments to 7 of 18 that have no magnetic order, and made weak magnets' moments several times too large. Its competing phases and elements may have used any of our builds. Put on one zero, their energies agreed within 0.13 meV per atom in nine of ten, but about one magnetic run in fifty ended in another state."}, "notes": ["The moments are spins alone, and a site's is that within a sphere whose radius is about 0.4 of its atom's shortest bond.", "r²SCAN can give a metal moments that are too large, or that the real one lacks, and can choose the wrong order."], "caution": "Some of these results are doubtful; see the notes after them.", "structure": {"cell": {"a": 6.842, "c": 5.628}, "sites": [["La", "2a", 0, 0, 0], ["Ti", "4d", 0, 0.5, 0.25], ["Ga", "8h", 0.309, 0.309, 0]], "relaxed_in": "r²SCAN", "starting_structure": "a calculated one from the Alexandria database"}, "values": {"magnetic_order": "antiferromagnetic", "kind_of_order_is_decided_in_this_method": true, "net_moment_μB_per_formula_unit": 0.0, "site_moments_μB": {"Ti": [0.97, -0.97]}, "list_of_orders": [{"order": "the ground state's order (spins opposed in none of the Ti–Ti pairs at 2.81 Å, all at 4.84 Å and none at 6.84 Å)", "energy_meV_per_magnetic_atom": -18.2}, {"order": "spins opposed in none of the Ti–Ti pairs at 2.81 Å, 3/4 at 4.84 Å and half at 6.84 Å", "energy_meV_per_magnetic_atom": -15.3}, {"order": "spins opposed in none of the Ti–Ti pairs at 2.81 Å, half at 4.84 Å and all at 6.84 Å", "energy_meV_per_magnetic_atom": -14.4}, {"order": "spins opposed in none of the Ti–Ti pairs at 2.81 Å, half at 4.84 Å and half at 6.84 Å", "energy_meV_per_magnetic_atom": -9.0}, {"order": "parallel spins", "energy_meV_per_magnetic_atom": 0}, {"order": "spins opposed in all of the Ti–Ti pairs at 2.81 Å, none at 4.84 Å and none at 6.84 Å (0.7 μB on Ti)", "energy_meV_per_magnetic_atom": 30}]}, "ground_state": {"method": "r²SCAN", "program": "dft", "energy_above_hull_meV_per_atom": 102}, "notes_on_the_results": {"notes": ["By their coarse meshes of k-points, the list's energies can be several meV off.", "Spins are parallel out to 2.81 Å, and opposed in all of the Ti–Ti pairs at 4.84 Å and in all at 5.60 Å. The spins form alternating (100) layers, 3.4 Å apart.", "This is the lowest state found from 13 collinear starts. The list's distances and energies, per Ti, are from rougher runs with fewer k-points, on the structure relaxed from parallel spins. With the full k-points, and relaxed only where that promised a gain, this state lies 18.1 meV per Ti below parallel spins. Relaxing this order promised next to no gain, so its structure is the one to which the parallel start relaxed. The list leaves out further states, from +13.6 up."]}}